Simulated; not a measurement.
{"conductor": "CuAl2 (θ phase)", "grain_boundary": "asymmetric 37° boundary (-4 -3 5)/(-1 0 1)", "guest": "Al in place of Cu", "series": ["Al in place of Cu at the asymmetric 37° boundary (-4 -3 5)/(-1 0 1) of CuAl2 (θ phase)", "6.94 guests per nm² at the asymmetric 37° boundary (-4 -3 5)/(-1 0 1) of CuAl2 (θ phase)"], "method_of_the_energies": "Plane-wave PAW DFT in our DFT code, at 0 K, without vibrations or spin–orbit coupling. The periodic cell has 246 atoms, and two boundaries about 16 Å apart, which an inversion makes alike. r²SCAN relaxed its atoms (to 0.015 eV/Å, on a coarser mesh, and without the program's test for saddles) and its third vector. The energies are single points on a mesh of 18 k-points in the whole zone, in a single layer along the normal, with a Gaussian smearing of 0.15 eV extrapolated to none, and with the search for lower electronic states on. Those in PBEsol and RPBE are on r²SCAN's structures, scaled evenly to each method's own bulk volume. The plane waves fade out smoothly around 450 eV in r²SCAN, 450 eV in PBEsol and 450 eV in RPBE. The segregation energy is the mean cost of moving a guest to the boundary from the perfect crystal, so a negative one favours the boundary. In the perfect crystal the guest is the same antisite, which needn't be the way in which the crystal takes up that excess. That cell is fixed, and has 144 sites and 66 k-points. Any of the host's formula units that are gained or lost count at the bulk's energy. The clean boundary has the same cutoffs and k-points.", "method_of_the_resistance": "Landauer transmission at zero bias between two semi-infinite perfect crystals, from plane-wave PAW DFT in our DFT code, in r²SCAN, PBEsol and LAK (the meta-GGA of Lebeda, Aschebrock and Kümmel), all on one structure. The junction's potential comes from a slab of 363 atoms, with about 15 Å or more of each crystal, k-points that span 38 Å or more, a Gaussian smearing of 0.1 eV and no search for lower electronic states. Each crystal's potential comes from a bulk run of its own. The plane waves fade out smoothly around 450 eV in r²SCAN, 360 eV in PBEsol and 570 eV in LAK. The conductance per area, G, is averaged over the electrons' energies at 300 K, with the atoms at rest, and is summed over 42 inequivalent k-points in r²SCAN, on a fixed mesh of 10×8. With G₁ and G₂ the perfect crystals' ballistic conductances, the specific resistance is 1/G − (1/G₁ + 1/G₂)/2, a formula that takes the arriving electrons' directions to be randomised. 1 fΩ m² is 10⁻¹⁵ Ω m². The junction is one boundary of the periodic cell, cut midway to the next on each side, and not relaxed again. The program's second, refined self-consistent run was left out.", "structure_found_by": "The clean boundary is the lowest that r²SCAN relaxed after a search on learned potentials. Each of its repeats was given 8 guests. 4 independent searches, and one more from their best, made 14,797 trials on the learned NEP89 and PET-MAD-XS, many with annealing, that varied the guests' places and the host's atoms. The learned PET-MAD ranked the best, and another learned potential annealed the lowest again. r²SCAN relaxed 18 candidates, and this is the lowest that ended soundly, as the relaxation's mesh ranked them. No larger repeat was tried, and the search kept the boundary to a layer about 10 Å thick. The host could rebuild, so the added resistance includes any change of the host's own form, and the segregation energy any gain that the clean boundary's search had missed. A guest here is one more Al atom and one Cu atom fewer, on no fixed site.", "tests": "For three lone O and C atoms at such boundaries in Ru and Cu, finer meshes at the boundary changed the segregation energy by at most 0.025 eV (2.5%). A finer sum over k-points, with 15 Å of each crystal in place of 11, changed the added resistance by at most 3% of itself. Thicker grains weren't tested with a guest. Without one, grains about 1.7 times as thick changed the resistance by 7% in MoSi2, by 4% in Cu and by under 2% in seven other conductors. On 15 ordered grain boundaries in 11 conductors, 25 Å of each crystal in the slab changed the resistance by at most 0.5%. As a second code, SIESTA with TBtrans repeated 21 of our smaller general boundaries and faults in PBEsol, on the same structures and by the same formula. Of those, 9 had guests, and all were drawn at random. Our DFT code's whole resistance differed from SIESTA's by a median 0.9%, and by at most 19%.", "lab_check": "We found no usable measurement of what a known amount of an impurity adds to a boundary's resistance. On elemental metals' clean boundaries this method missed its lab check, as in earlier studies, since real polycrystals resisted up to several times as much. These energies haven't been compared with measurements.", "geometry": {"chosen": "At random, from the boundaries with unlike planes on the two sides that fit a small periodic cell, are turned by over 15° and lie over 10° from a symmetric one. It stands for a general boundary, but isn't a draw from a real film's.", "lower grain": {"plane": "(-4 -3 5)", "along_x": "[1 -3 -1]"}, "upper grain": {"plane": "(-1 0 1)", "along_x": "[-1 -3 -1]"}, "disorientation_deg": 37, "that_smallest_equivalent_rotation's_axis_from_the_boundary's_normal_deg": 39, "largest_strain_of_either_grain_in_the_plane_percent": 0.0, "r²SCAN_lattice_constants_A": [6.001, 6.001, 4.8]}, "doubts": ["The added resistance includes any change of the host's own form, which wasn't told apart from the guests' effect.", "Some of these results are doubtful; see the notes after them."], "guests_per_nm2": 6.94, "Al_atoms_beyond_the_formula's_per_nm2": 20.8, "segregation_energy_eV": {"r²SCAN": -0.29, "PBEsol": -0.31, "RPBE": -0.22}, "resistance": {"r²SCAN": {"specific_resistance_fOhm_m2": 0.638, "conductance_per_fOhm_m2": 0.6024, "perfect_crystal's_ballistic_conductance_per_fOhm_m2": {"lower grain": 0.977, "upper grain": 0.981}, "percent_of_channels_reflected": {"lower grain": 38.3, "upper grain": 38.6}, "percent_that_must_reflect_for_want_of_a_channel_at_the_same_wavevector_of_this_cell": {"lower grain": 4.0, "upper grain": 5.0}, "change_in_the_resistance_on_every_other_k_point_percent": -1.4}, "PBEsol": {"specific_resistance_fOhm_m2": 0.597, "conductance_per_fOhm_m2": 0.6303, "perfect_crystal's_ballistic_conductance_per_fOhm_m2": 1.01, "percent_of_channels_reflected": 37.6, "percent_that_must_reflect_for_want_of_a_channel_at_the_same_wavevector_of_this_cell": 4.5, "change_in_the_resistance_on_every_other_k_point_percent": 0.2}, "LAK": {"specific_resistance_fOhm_m2": 0.666, "conductance_per_fOhm_m2": 0.586, "perfect_crystal's_ballistic_conductance_per_fOhm_m2": {"lower grain": 0.958, "upper grain": 0.963}, "percent_of_channels_reflected": {"lower grain": 38.8, "upper grain": 39.2}, "percent_that_must_reflect_for_want_of_a_channel_at_the_same_wavevector_of_this_cell": {"lower grain": 4.0, "upper grain": 5.0}, "change_in_the_resistance_on_every_other_k_point_percent": -2.3}}, "its_range_across_methods_as_percent_of_their_mean": 10.9, "resistivity_that_one_such_boundary_across_a_line_every_10_nm_would_add_uOhm_cm": {"r²SCAN": 6.38, "PBEsol": 5.97, "LAK": 6.66}, "the_clean_boundary": {"r²SCAN_energy_J_m2": 0.37, "specific_resistance_fOhm_m2": {"r²SCAN": 0.637, "PBEsol": 0.59, "LAK": 0.666}}, "added_resistance": {"fOhm_m2": {"r²SCAN": 0.002, "PBEsol": 0.006, "LAK": 0.0}, "as_percent_of_the_clean": {"r²SCAN": 0.3, "PBEsol": 1.0, "LAK": -0.1}, "agreement": "It's within our margin of 1.5% in every method.", "fOhm_m2_on_every_other_k_point": {"r²SCAN": -0.013, "PBEsol": -0.008, "LAK": -0.017}}, "the_boundary": {"about": "In r²SCAN, against the perfect crystal with as many atoms, so that the excess volume and the changes in pairs include the change of composition. An atom is disturbed if its dozen or so nearest neighbours lie, as a root mean square, over 0.24 Å from their places on either side, where one of the wrong element counts as missing. A guest's neighbours reach to 1.25 times its shortest bond to another element, allowing for the atoms' sizes.", "the_guest_in_the_bulk": {"sort": "in an atom's place", "neighbours_A": [["Cu", 2.37], ["Cu", 2.37], ["Al", 2.66], ["Al", 2.66], ["Al", 2.66], ["Al", 2.67], ["Al", 2.67], ["Al", 2.67], ["Al", 2.67], ["Al", 2.67]], "Voronoi_volume_A3": 13.3, "Bader_charge_e": 0.19}, "host's_atoms_gained_by_each_repeat": -3, "with_the_guests": {"repeat's_area_A2": 115.3, "excess_volume_A3_per_A2": 0.43, "disturbed_atoms_per_nm2": 51.2, "thickness_of_their_layer_A": 9.9, "change_in_pairs_within_2.96_A_per_nm2": {"Al–Al": 75.5, "Al–Cu": -49.4, "Cu–Cu": -11.3}, "shortest_distances_A": {"Al–Al": {"here": 2.61, "in_the_bulk": 2.7}, "Al–Cu": {"here": 2.38, "in_the_bulk": 2.56}, "Cu–Cu": {"here": 2.36, "in_the_bulk": 2.4}}, "roomiest_hole's_distance_to_its_atoms_A": {"here": 2.29, "in_the_bulk": 1.85}}, "clean": {"repeat's_area_A2": 115.3, "excess_volume_A3_per_A2": 0.06, "disturbed_atoms_per_nm2": 46.8, "thickness_of_their_layer_A": 7.8, "change_in_pairs_within_2.96_A_per_nm2": {"Al–Al": 33.0, "Al–Cu": 0.0, "Cu–Cu": 0.0}, "shortest_distances_A": {"Al–Al": {"here": 2.62, "in_the_bulk": 2.7}, "Al–Cu": {"here": 2.43, "in_the_bulk": 2.56}, "Cu–Cu": {"here": 2.3, "in_the_bulk": 2.4}}, "roomiest_hole's_distance_to_its_atoms_A": {"here": 2.18, "in_the_bulk": 1.85}}}, "structure": {"repeat_in_the_plane_A": [[9.7878, 0.0, 0.0], [-1.7653, 11.7797, 0.0]], "lower_crystal": {"fills_the_heights_below_A": 0.0, "vectors_A": [[-9.7878, 0.0, 0.0], [1.7653, -11.7797, 0.0], [2.4283, -4.1604, 0.7497]], "atoms_A": [["Cu", 8.905, 2.068, 2.811], ["Cu", 8.317, 3.447, 4.685], ["Al", 5.854, 2.615, -0.086], ["Al", 10.117, 4.302, 3.085], ["Al", 8.947, 3.147, 0.494], ["Al", 7.023, 3.771, 2.504]]}, "atoms_between_A": [["Al", 2.181, 9.157, 0.033], ["Cu", 7.064, 4.846, 0.181], ["Al", 1.494, 4.5, 0.322], ["Al", 8.962, 3.146, 0.523], ["Cu", 3.368, 2.804, 0.62], ["Al", 6.509, 10.224, 0.626], ["Al", 4.588, 5.018, 0.844], ["Cu", 9.507, 0.686, 0.95], ["Al", 3.926, 0.318, 0.992], ["Al", -0.17, 10.773, 1.217], ["Cu", 4.06, 10.361, 1.271], ["Al", -0.833, 6.053, 1.409], ["Al", 7.038, 0.829, 1.551], ["Cu", 0.355, 8.329, 1.631], ["Al", 4.629, 7.911, 1.701], ["Cu", 6.507, 6.223, 2.02], ["Al", 2.252, 6.653, 2.04], ["Al", 1.58, 1.949, 2.208], ["Al", 7.702, 8.467, 2.281], ["Al", 7.021, 3.763, 2.513], ["Cu", 2.775, 4.236, 2.543], ["Al", 4.707, 2.444, 2.746], ["Al", 2.21, 9.562, 2.811], ["Cu", 8.897, 2.058, 2.829], ["Cu", 5.223, -0.003, 3.112], ["Al", 0.304, 4.314, 3.139], ["Al", 7.711, 11.367, 3.242], ["Al", 5.377, 10.037, 3.45], ["Cu", -0.224, 9.7, 3.528], ["Al", 4.734, 5.403, 3.63], ["Al", 2.772, 0.133, 3.853], ["Al", 0.173, 7.217, 3.87], ["Cu", 5.956, 7.643, 3.878], ["Al", 7.689, 5.861, 4.285], ["Al", 7.046, 1.21, 4.349], ["Al", 3.621, 7.952, 4.449], ["Al", 2.835, 2.985, 4.671], ["Cu", 8.237, 3.436, 4.755], ["Al", 2.234, 5.715, 4.758], ["Al", 0.394, 1.683, 4.996], ["Cu", 4.629, 1.314, 5.159], ["Al", 7.762, 8.763, 5.182], ["Al", 5.797, 3.553, 5.252], ["Al", 3.391, 10.613, 5.272], ["Cu", -0.768, 11.059, 5.495], ["Al", 1.176, 9.156, 5.548], ["Al", 6.612, 11.222, 5.854], ["Al", 0.292, 4.375, 5.926], ["Al", 5.664, 6.731, 6.118], ["Al", -0.219, 7.04, 6.673], ["Al", 2.96, 0.224, 6.738], ["Al", 3.932, 4.85, 6.919], ["Al", 7.63, 5.063, 6.969], ["Al", 8.171, 2.332, 6.974], ["Al", 5.121, 9.4, 7.02], ["Al", 3.101, 7.492, 7.064], ["Al", 6.157, 0.523, 7.083], ["Al", 2.156, 2.831, 7.184], ["Al", -0.6, 9.653, 7.526], ["Al", 0.321, 0.572, 7.721], ["Al", 2.534, 10.052, 7.938], ["Al", 5.588, 3.018, 7.949], ["Al", 7.247, 7.844, 7.985], ["Al", 1.421, 5.401, 8.043], ["Al", 5.78, 5.714, 8.974], ["Al", 6.989, 10.374, 8.986], ["Al", 0.147, 3.154, 9.001], ["Al", 1.215, 7.98, 9.006], ["Al", 4.431, 0.851, 9.096], ["Cu", 7.598, 3.839, 9.145], ["Cu", 4.554, 10.881, 9.189], ["Cu", 2.073, 1.478, 9.199], ["Cu", 3.369, 6.211, 9.228], ["Al", 8.825, 6.091, 9.483], ["Al", 7.588, 1.29, 9.557], ["Al", 3.362, 3.704, 9.601], ["Al", 4.586, 8.387, 9.605], ["Al", 0.333, 10.783, 9.731], ["Al", 7.001, 7.81, 10.791], ["Al", 0.15, 0.724, 10.793], ["Al", 5.734, 3.072, 10.794], ["Al", 1.429, 5.455, 10.818], ["Al", 2.711, 10.144, 10.83], ["Cu", 7.008, 5.244, 11.111], ["Cu", 2.676, 7.619, 11.114], ["Cu", 1.456, 2.901, 11.121], ["Cu", 8.222, 9.957, 11.129], ["Cu", 5.743, 0.534, 11.164], ["Al", 8.755, 3.473, 11.475], ["Al", 5.757, 10.535, 11.479], ["Al", 4.517, 5.834, 11.482], ["Al", 0.184, 8.212, 11.487], ["Al", 3.225, 1.127, 11.525], ["Al", 4.584, 8.414, 12.651], ["Al", 8.844, 6.065, 12.655], ["Al", 3.325, 3.731, 12.657], ["Al", 7.602, 1.364, 12.662], ["Al", 0.299, 10.783, 12.666], ["Cu", 6.394, 6.647, 12.983], ["Cu", 0.857, 4.296, 12.986], ["Cu", 2.122, 9.003, 13.003], ["Cu", 5.128, 1.948, 13.007], ["Cu", 7.629, 11.362, 13.013], ["Al", 2.156, 6.48, 13.339], ["Al", 7.682, 8.831, 13.343], ["Al", 6.427, 4.126, 13.343], ["Al", 0.901, 1.763, 13.347], ["Al", 3.405, 11.191, 13.365], ["Al", 4.504, 5.864, 14.521], ["Al", 0.243, 8.203, 14.527], ["Al", 5.757, 10.565, 14.534], ["Al", 8.775, 3.503, 14.535], ["Al", 3.248, 1.154, 14.545], ["Cu", 5.806, 8.031, 14.86], ["Cu", 1.526, 10.391, 14.864], ["Cu", 0.281, 5.675, 14.863], ["Cu", 4.545, 3.334, 14.868], ["Cu", 8.805, 0.973, 14.869], ["Al", 7.608, 6.248, 15.2], ["Al", 2.082, 3.903, 15.205], ["Al", 3.338, 8.598, 15.21], ["Al", 6.345, 1.553, 15.219], ["Al", -0.94, 10.975, 15.22]], "upper_crystal": {"fills_the_heights_above_A": 15.803, "vectors_A": [[-4.2682, 2.3559, 0.0], [-1.2514, -4.7119, 0.0], [-1.1768, 2.7572, 3.7484]], "atoms_A": [["Cu", 6.392, -0.987, 18.615], ["Cu", 5.803, 0.392, 20.489], ["Al", 2.754, -2.543, 17.081], ["Al", 6.349, 1.547, 18.275], ["Al", 5.18, -0.582, 16.4], ["Al", 3.924, -0.414, 18.955]]}}, "notes_on_the_results": {"doubts": ["Fewer than two of the independent searches ended on a form that r²SCAN puts within 0.03 J/m² of this one, so a lower one may well exist.", "In PBEsol: a crystal's potential in the slab strays from its bulk's by over 0.15 eV somewhere, so the slab may be too short."]}, "run_times": ["search for the boundary's low forms, on the learned potentials NEP89, PET-MAD-XS and PET-MAD, 5 runs: 6,001 to 6,089 s each on 32 vCPUs (AMD EPYC, Intel Xeon).", "anneals by molecular dynamics, and relaxations with a learned potential, and not DFT, 2 runs (246 to 252 atoms): 314 to 473 s each on one shared H100.", "r²SCAN relaxation of a form of the boundary, in our DFT code, 18 runs (246 to 252 atoms): 83 to 431 s each on 16 vCPUs (AMD EPYC, Intel Xeon, Intel Xeon 6975P-C, Intel Xeon Platinum 8488C).", "r²SCAN relaxation of the guest in the perfect crystal, in our DFT code (144 atoms): 8 s on one H200.", "r²SCAN single point of the perfect supercell, in our DFT code, 2 runs (144 atoms): 25 to 627 s each on 16 vCPUs (AMD EPYC).", "r²SCAN single point of the guest in the perfect crystal, in our DFT code (144 atoms): 40 s on one H200.", "PBEsol relaxation of the bulk, in our DFT code (6 atoms): 36 s on 16 vCPUs (AMD EPYC).", "PBEsol single point of the guest in the perfect crystal, in our DFT code (144 atoms): 26 s on one H200.", "PBEsol single point of the perfect supercell, in our DFT code (144 atoms): 358 s on 16 vCPUs (AMD EPYC).", "RPBE relaxation of the bulk, in our DFT code (6 atoms): 35 s on 16 vCPUs (AMD EPYC).", "RPBE single point of the guest in the perfect crystal, in our DFT code (144 atoms): 28 s on one H200.", "RPBE single point of the perfect supercell, in our DFT code (144 atoms): 359 s on 16 vCPUs (AMD EPYC).", "r²SCAN single point of the bicrystal with its guests, in our DFT code (246 atoms): 41 s on one H100.", "r²SCAN single points of the grains' perfect crystals, in our DFT code (6 atoms): 15 s on one H200.", "PBEsol single point of the bicrystal with its guests, in our DFT code (246 atoms): 25 s on one H100.", "PBEsol single points of the grains' perfect crystals, in our DFT code (6 atoms): 11 s on one H200.", "RPBE single point of the bicrystal with its guests, in our DFT code (246 atoms): 26 s on one H100.", "RPBE single points of the grains' perfect crystals, in our DFT code (6 atoms): 10 s on one H200.", "r²SCAN single point of the bicrystal, in our DFT code (252 atoms): 34 s on one H200.", "PBEsol single point of the bicrystal, in our DFT code (252 atoms): 22 s on one H200.", "RPBE single point of the bicrystal, in our DFT code (252 atoms): 31 s on one H200.", "r²SCAN transmission in our DFT code, 2 runs (363 to 366 atoms): 129 to 134 s each on one H100.", "PBEsol transmission in our DFT code, 2 runs (363 to 366 atoms): 98 to 109 s each on one H100.", "LAK transmission in our DFT code, 2 runs (363 to 366 atoms): 187 to 204 s each on one H100."]}